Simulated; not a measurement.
{"formula": "Sr5Co", "space_group": "Pnma", "property": "altermagnetism and spin splitting", "method": {"name": "r²SCAN", "program": "dft", "known_error": "Its classing of a given order agreed with a second analysis for all 137 antiferromagnets in our tests, so it is as sure as the calculated order and structure."}, "notes": ["The remaining notes are on the crystal's structure and ground state.", "r²SCAN puts the magnetic metals Cr, Fe and Co too low in energy beside many of their compounds, so one that has been made can seem unstable, most of all where that element is among its competing phases.", "r²SCAN can give a metal moments that are too large, or that the real one lacks, and can choose the wrong order."], "caution": "The crystal's structure or ground state is in some doubt; see the notes after the results.", "values": {"is_altermagnet": false, "largest_spin_moment_within_a_sphere_μB": 1.96, "best_other_order_less_best_altermagnet_meV_per_magnetic_atom": -54}, "structure": {"cell": {"a": 8.257, "b": 18.016, "c": 7.546}, "sites": [["Sr", "4c", 0.0972, 0.25, 0.1571], ["Sr", "8d", 0.0436, 0.644, 0.3294], ["Sr", "8d", 0.1847, 0.5593, 0.8479], ["Co", "4c", 0.2577, 0.25, 0.5456]], "relaxed_in": "r²SCAN", "starting_structure": "a guess, made by putting other elements into a known structure and scaling its cell"}, "ground_state": {"method": "r²SCAN", "program": "dft", "energy_above_hull_meV_per_atom": 180, "magnetic_order": "antiferromagnetic"}, "notes_on_the_results": {"notes": ["In the calculated order, spins are parallel out to 8.26 Å, and opposed in half of the Co–Co pairs at 9.77 Å and in half at 9.88 Å. The real crystal's pattern can be another.", "It isn't an altermagnet, since a translation takes one spin's atoms to the other's, which makes the two spins' bands the same at every k-point. Of the orders that were searched, the best altermagnet lies 54 meV per Co higher. That compares the best order of each sort on the structure and k-points of the search's rougher runs, and so leaves out what each gains by relaxing.", "The remaining notes are on the crystal's structure and ground state.", "In its magnetic order, a distortion strains the crystal by up to 0.7% and shifts atoms by up to 0.03 Å, which is averaged out in the structure that is given."]}}